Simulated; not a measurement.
{"formula": "CsFe4HC13O13", "space_group": "Cc", "property": "band gap under pressure", "method": {"name": "r²SCAN+rVV10, from cells of slightly less and more volume with the shape and atoms relaxed, at 0 K", "program": "dft", "known_error": "In our tests of r²SCAN on nine mostly stiff crystals without moments, the gap's dE/d ln V was on average 1.0 eV from the measured one and its dE/dP 7 meV per GPa, though a soft crystal's error per GPa can be many times that."}, "notes": ["The remaining notes are on the crystal's structure and ground state.", "The gap in r²SCAN+rVV10 is typically 20 to 30% too narrow, by our tests."], "caution": "Some of these results are doubtful; see the notes after them.", "values": {"gap_slope_with_pressure_meV_per_GPa": 9.6, "gap_slope_with_log_volume_eV": -0.11, "least_direct_gap_slope_with_log_volume_eV": -0.06, "hydrostatic_bulk_modulus_GPa": 11.6}, "structure": {"cell": {"a": 9.373, "b": 13.875, "c": 14.816, "beta": 92.89}, "sites": [["Cs", "4a", 0.0005, 0.0473, 0.0022], ["Fe", "4a", 0.0158, 0.3293, 0.6935], ["Fe", "4a", 0.2092, 0.2874, 0.8182], ["Fe", "4a", 0.3033, 0.2523, 0.2715], ["Fe", "4a", 0.4702, 0.1267, 0.3599], ["H", "4a", 0.4915, 0.0762, 0.2612], ["C", "4a", 0.0051, 0.2303, 0.6209], ["C", "4a", 0.0246, 0.2398, 0.8047], ["C", "4a", 0.105, 0.4504, 0.9034], ["C", "4a", 0.1895, 0.3666, 0.6713], ["C", "4a", 0.1792, 0.2709, 0.356], ["C", "4a", 0.2141, 0.1556, 0.2205], ["C", "4a", 0.2357, 0.2398, 0.926], ["C", "4a", 0.2321, 0.3361, 0.1908], ["C", "4a", 0.3037, 0.1965, 0.7643], ["C", "4a", 0.3316, 0.0429, 0.3652], ["C", "4a", 0.348, 0.3755, 0.8243], ["C", "4a", 0.4369, 0.0862, 0.1178], ["C", "4a", 0.432, 0.1848, 0.4611], ["O", "4a", 0.0023, 0.1653, 0.5724], ["O", "4a", 0.0916, 0.2799, 0.4069], ["O", "4a", 0.1469, 0.0944, 0.1869], ["O", "4a", 0.1806, 0.493, 0.4374], ["O", "4a", 0.1833, 0.3892, 0.1385], ["O", "4a", 0.2436, 0.014, 0.8723], ["O", "4a", 0.2458, 0.2079, 0.9979], ["O", "4a", 0.2869, 0.3962, 0.6343], ["O", "4a", 0.3674, 0.1378, 0.7295], ["O", "4a", 0.3909, 0.0291, 0.0683], ["O", "4a", 0.4073, 0.2228, 0.5276], ["O", "4a", 0.444, 0.4272, 0.8308], ["O", "4a", 0.4617, 0.3384, 0.3179]], "relaxed_in": "r²SCAN+rVV10", "starting_structure": "a measured one from the Crystallography Open Database"}, "ground_state": {"method": "r²SCAN+rVV10", "program": "dft", "energy_above_hull_meV_per_atom": 389, "band_gap_eV": 1.75, "magnetic_order": "none"}, "notes_on_the_results": {"notes": ["With 2% less and more volume (steps of 0.02 in ln V), and the shape and atoms relaxed, the pressure changes by +0.25 and −0.21 GPa, which is a bulk modulus of 11.6 GPa. Each 1% of volume changes a by 0.35%, b by 0.46% and c by 0.19%, and the angles too.", "The r²SCAN+rVV10 gap changes by +2 meV when squeezed and by −2 meV when stretched, so dE/d ln V is −0.11 eV and dE/dP is 9.6 meV per GPa.", "The least direct gap changes by +1 meV when squeezed and by −2 meV when stretched, so its dE/d ln V is −0.06 eV and its dE/dP is 5.5 meV per GPa.", "A slope of under 1 eV in the volume is within the method's error, so even its sign is unsure.", "The remaining notes are on the crystal's structure and ground state.", "Its volume ends 6% smaller than in the measured structure from which it began."]}, "run_times": {"this_property": ["r²SCAN+rVV10 relaxation in a fixed cell, 9 runs (64 atoms, 48 k-points): from 61 s (6 steps) to 6.2 min (10 steps) on 16 vCPUs, summing to 29 min.", "r²SCAN+rVV10 single point with band energies, 3 runs (64 atoms, 12 k-points): from 19 s (bands at 26 k-points) to 46 s (bands at 31 k-points) on 16 vCPUs, summing to 85 s.", "Together these used 8.0 vCPU-hours."]}}